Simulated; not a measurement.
{"formula": "C12H11ClN4O", "space_group": "P-1", "property": "Bader charges", "method": {"name": "r²SCAN+rVV10, with Bader's analysis of the density", "program": "our DFT code", "known_error": "In our tests on over 100 crystals, our DFT code's and VASP's mean charges of an element differed by 0.01 e in the median, and by about 0.3 e at most, in perchlorates, where our DFT code's match a calculation with all the electrons."}, "notes": ["Sites are numbered by element in the order of the structure's list, and are given only where an element's atoms differ by 0.05 e or more.", "A Bader charge is not an oxidation state: in a salt it's usually smaller, and in an alloy it also counts how the atoms share the space.", "Our own script averages the atoms' charges, and gives any maximum of the density on a bond between two like atoms of a non-metal or metalloid to those atoms.", "The remaining notes are on the crystal's structure and ground state.", "In a crystal of molecules, the gap in r²SCAN+rVV10 was typically 35 to 45% narrower than by G₀W₀ in our tests."], "values": {"mean_charges_e": {"C": 0.42, "H": 0.14, "O": -1.18, "N": -1.3, "Cl": -0.18}, "charges_of_unlike_sites_e": {"C1": 0.01, "C2": 1.11, "C3": 0.72, "C4": -0.03, "C5": 1.03, "C6": 1.69, "C7": -0.05, "C8": 0.33, "C9": 0.33, "C10": -0.04, "C11": -0.03, "C12": -0.04, "H1": 0.05, "H2": 0.11, "H3": 0.03, "H4": 0.08, "H5": 0.05, "H6": 0.07, "H7": 0.46, "H8": 0.04, "H9": 0.05, "H10": 0.5, "H11": 0.07}, "mean_basin_volumes_Å3": {"C": 9.4, "H": 5.7, "O": 17.8, "N": 13.8, "Cl": 28.5}}, "structure": {"cell": {"a": 6.856, "b": 7.725, "c": 10.863, "alpha": 83.12, "beta": 80.72, "gamma": 85.86}, "sites": [["C", "2i", 0.0146, 0.1885, 0.2783], ["C", "2i", 0.0541, 0.2514, 0.3903], ["C", "2i", 0.164, 0.8936, 0.7062], ["C", "2i", 0.1548, 0.5762, 0.2227], ["C", "2i", 0.1692, 0.1821, 0.1693], ["C", "2i", 0.2265, 0.864, 0.4983], ["C", "2i", 0.2249, 0.6987, 0.124], ["C", "2i", 0.2793, 0.3652, 0.5084], ["C", "2i", 0.2873, 0.467, 0.2851], ["C", "2i", 0.4277, 0.7148, 0.0887], ["C", "2i", 0.44, 0.3935, 0.8488], ["C", "2i", 0.4905, 0.4827, 0.249], ["H", "2i", -0.0031, 0.5664, 0.2526], ["H", "2i", 0.1209, 0.7823, 0.0755], ["H", "2i", 0.2093, 0.4837, 0.5455], ["H", "2i", 0.24, 0.2526, 0.5754], ["H", "2i", 0.32, 0.1914, 0.1914], ["H", "2i", 0.2823, 0.3818, 0.8781], ["H", "2i", 0.3143, 0.8471, 0.3126], ["H", "2i", 0.439, 0.3738, 0.493], ["H", "2i", 0.4069, 0.604, 0.7037], ["H", "2i", 0.4738, 0.9559, 0.3867], ["H", "2i", 0.4838, 0.8113, 0.013], ["O", "2i", 0.1466, 0.1621, 0.0631], ["N", "2i", 0.0612, 0.7811, 0.4994], ["N", "2i", 0.2162, 0.3445, 0.389], ["N", "2i", 0.2875, 0.9169, 0.6], ["N", "2i", 0.3459, 0.8948, 0.3892], ["Cl", "2i", 0.2342, 0.9847, 0.8289]], "relaxed_in": "r²SCAN+rVV10", "starting_structure": "a measured one from the Crystallography Open Database"}, "ground_state": {"method": "r²SCAN+rVV10", "program": "our DFT code", "energy_above_hull_meV_per_atom": 256, "magnetic_order": "none"}, "run_times": {"this_property": ["Our DFT code, r²SCAN+rVV10 single point with Bader charges (58 atoms, 84 k-points): 40 s on 16 vCPUs (AMD EPYC)."]}}